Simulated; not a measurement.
{"property": "core-level binding energies and their shifts (XPS)", "surface": "amorphous SiO₂ with 4.1 OH per nm²", "species": "SiMe3(NC4H8) (trimethyl(pyrrolidino)silane), adsorbed whole. No atom of it is within bonding distance of the surface. It accepts 1 hydrogen bond.", "structure_from": "r²SCAN+rVV10 in our DFT code relaxed it, after a search with a learned potential. It's the lowest structure found in which the adsorbate stays whole, but the search also met a lower product of a reaction. In that functional it lies at -1.16 eV from the clean slab and the free adsorbate.", "series": ["Core levels after adsorption of trimethylsilyl compounds, Me3SiX, on amorphous SiO₂ with 4.1 OH per nm², changing the group X", "Core levels after adsorption of SiMe3(NC4H8) on hydroxylated amorphous oxides, changing the oxide", "Core levels after adsorption of SiMe3(NC4H8) on the metals, nitrides and oxides that meet in selective deposition, changing the surface", "Core levels after adsorption of SiMe3(NC4H8) on amorphous SiO₂, changing how the surface is ended"], "slab": "The slab was cut from a glass that the learned potential PET-MAD-S 1.6 quenched from the melt, and that r²SCAN+rVV10 relaxed to zero stress. Its lower part is held, and the cut bonds there are capped with H or OH. That potential chose which silanols to condense, and annealed the top, and r²SCAN+rVV10 then chose among several forms. Here its cell has 60 O, 30 Si, 29 H, 7 C and N in all, on 1.45 nm², which makes 0.69 of the added species per nm². This is one patch of 1.5 nm² of one glass, whose sites differ from each other and from other patches'. It has strained small rings, and hollows about 5 Å deep. The clean face is metastable, as a rearranged form of a slab of 101 atoms lies about 1.6 eV lower in r²SCAN+rVV10.", "definition": "A binding energy is the energy that takes one electron out of that atom's core shell, with the other electrons relaxed and the nuclei held, as in the main line of an X-ray photoelectron spectrum (XPS). It counts from the clean face's vacuum level, with the substrate's own lines held where they are on the clean face, as spectra are aligned in practice. A measured spectrum counts from the sample's Fermi level, and so lies several eV lower, so it's the distances between the lines here, the substrate's included, that compare with one. A shift is this line less the other, so that a positive one is a higher binding energy. Its initial-state part is the change in the depth of the shell's Kohn–Sham level without a hole, and its final-state part is the rest, which is negative where the hole is better screened. Satellites, multiplets and vibrations are left out.", "method": "Plane-wave PAW DFT in VASP 6.6.1, in r²SCAN, HSE06 and PBEsol, all on that one structure, with a cutoff of 450 eV, real-space projectors, Gaussian smearing of 0.05 eV, the Γ point, and the Coulomb kernel cut off across the vacuum. The PAW files are O, Si_GW, H, C and N_GW. Each energy is the difference of two self-consistent total energies, with and without the hole (ΔSCF). The hole is spherical and has no spin, and the rest of the core is frozen. The runs have no spin. The electron leaves the slab. Our own classical correction turns the thin slab, with a hole in every cell, into a thick solid with one hole. It treats the hole as a charge in a layered dielectric (after Komsa and Pasquarello, Phys. Rev. Lett. 110, 095505, 2013), whose permittivity is the slab's own answer to a field in r²SCAN. With a hole the bands' fillings are held, with few or no empty bands, so VASP's warnings of too few bands and of their order are expected. The energy is minimised until a step gains under 3 meV, or for at most 16 steps (twice, if those still gain over 30), in PBEsol from the ground state's orbitals, and then in each other functional from the last one's. That aims at the state which grows out of the ground state, though where the hole pulls an empty level down, electrons can drift into it. Charges are Bader's, from critic2, and count the hole's own. They're only a rough guide to a shift, since a hole makes its atom's basin swell, and the border between two atoms of one element moves easily. So a species' gain of Bader electrons overstates what the hole draws from the slab, most of all where its atom is bonded to the surface. A bond here is a distance within about 0.4 Å of the sum of two covalent radii.", "scale": "The calculation gives only differences, so each functional is made to match one measured line of each element, which no shift depends on: Si 2p3/2 at 107.1 eV in SiH4 gas (our estimate from the 107.3 eV that Ozaki et al., 2016 give for Si 2p, which we take for the doublet's centre); N 1s at 405.52 eV in NH3 gas (as given by Jana and Herbert, 2023); C 1s at 290.84 eV in CH4 gas (as given by Wang and Chong, 2025); O 1s at 539.9 eV in H2O gas (as given by Ozaki et al., 2016).", "known_errors": "Our lab check was on OH, water and small molecules on oxides, half of them on TiO₂. r²SCAN missed 14 measured shifts between two lines of one element in one sample by 0.30 eV on average, or 11% of their mean size (HSE06 by 0.31 eV and PBEsol by 0.29 eV), and by 1.1 at most, and had the right sign in 14 of the 14 of 0.2 eV or more. It missed 4 distances between lines of unlike elements by 0.34 eV on average, or 0.16% (HSE06 by 0.26 eV and PBEsol by 0.53 eV), and by 0.5 at most. That met our own marks. It had no case like this one, with such a species on this sort of substrate, so these values' errors may be larger. On the molecules by which we chose the PAW files, r²SCAN's shifts differed on average from those of all-electron PySCF, whose whole core relaxes, by 0.18 eV for Si (7%; 6 molecules; 0.11 eV in the final-state part alone), 0.04 eV for N (1%; 8 molecules; 0.02 eV in the final-state part alone), 0.05 eV for C (1%; 10 molecules; 0.03 eV in the final-state part alone) and 0.03 eV for O (2%; 8 molecules; 0.05 eV in the final-state part alone). In tests on a few insulators and semiconductors, a line moved by 0.03 eV on average and 0.16 at most with the holes twice as far apart, at the same coverage (21 holes, in PBEsol); by 0.03 eV on average and 0.10 at most with a thicker slab (9 holes, in PBEsol); by 0.01 eV on average and 0.08 at most with a finer k-mesh (15 holes, in PBEsol); by 0.03 eV on average and 0.13 at most with a cutoff of 600 eV and exact projectors (9 holes, in r²SCAN). Between our thin slabs of one compound, the distance of the substrate's own lines from each other varies by up to about 0.4 eV (0.7 in SrTiO₃). No shift of a surface species from a free molecule was checked against measurements, and such a one also has the error of the face's vacuum level. The lines are for this coverage, and include the field of the species in the other cells. In three PBEsol tests outside metals, a quarter of the coverage moved a line by 0.14 to 0.37 eV, or 14 to 27% of the species' change to the vacuum level. A line also depends on its structure: bonds 0.02 Å shorter moved one molecule's Hf 4f by 0.22 eV.", "substrate": {"about": "Its own lines are of a hole on one atom near the clean slab's middle, which is only 5 Å under its outermost atoms, moved by their initial-state shifts to the mean of that element's atoms there.", "binding_energy_eV": {"Si 2p3/2": {"r²SCAN": 108.86, "HSE06": 108.91, "PBEsol": 108.59}, "O 1s": {"r²SCAN": 538.2, "HSE06": 538.17, "PBEsol": 538.16}}, "standard_deviation_of_those_atoms'_levels_in_r²SCAN_eV": {"Si": 0.18, "O": 0.16}, "electronic_permittivity_in_the_slab's_middle_in_r²SCAN": 2.3, "change_of_the_vacuum_level_from_the_clean_face's_in_r²SCAN_eV": -0.54}, "lines": [{"line": "Si 2p3/2", "atom": "Si1", "which_is": "Si in SiMe3(NC4H8) (which has no bond to the surface), bonded to N and 3 C", "atoms_like_it_with_itself": 1, "bond_lengths_ang": {"N": [1.77], "C": [1.86, 1.87, 1.87]}, "height_over_the_clean_face's_outermost_heavy_atom_ang": 2.3, "binding_energy_eV": {"r²SCAN": 106.37, "HSE06": 106.4, "PBEsol": 106.34}, "shifts": [{"from": "the substrate's own line", "eV": {"r²SCAN": -2.49, "HSE06": -2.51, "PBEsol": -2.25}, "initial-state_part_in_r²SCAN_eV": -2.15, "final-state_part_in_r²SCAN_eV": -0.34}, {"from": "free SiMe3(NC4H8)'s Si bonded to N and 3 C", "eV": {"r²SCAN": 0.67, "HSE06": 0.68, "PBEsol": 0.64}, "initial-state_part_in_r²SCAN_eV": 1.23, "final-state_part_in_r²SCAN_eV": -0.56}], "in_r²SCAN": {"bader_charge_without_and_with_the_hole_e": [2.86, 2.1], "species'_gain_of_bader_electrons_with_the_hole": 0.06, "correction_for_the_hole's_images_already_included_eV": 2.6}}, {"line": "N 1s", "atom": "N2", "which_is": "N in SiMe3(NC4H8) (which has no bond to the surface), bonded to 2 C and Si", "atoms_like_it_with_itself": 1, "bond_lengths_ang": {"C": [1.49, 1.5], "Si": [1.77]}, "hydrogen_bonds": ["accepted from O, 1.51 Å from the H"], "height_over_the_clean_face's_outermost_heavy_atom_ang": 0.6, "binding_energy_eV": {"r²SCAN": 404.23, "HSE06": 404.3, "PBEsol": 404.37}, "shifts": [{"from": "free SiMe3(NC4H8)'s N bonded to 2 C and Si", "eV": {"r²SCAN": 0.9, "HSE06": 0.94, "PBEsol": 0.86}, "initial-state_part_in_r²SCAN_eV": 1.7, "final-state_part_in_r²SCAN_eV": -0.8}], "in_r²SCAN": {"bader_charge_without_and_with_the_hole_e": [-1.46, -1.3], "species'_gain_of_bader_electrons_with_the_hole": 0.12, "correction_for_the_hole's_images_already_included_eV": 2.47}}, {"line": "C 1s", "atom": "C3", "which_is": "C in SiMe3(NC4H8) (which has no bond to the surface), bonded to 2 H, N and C", "atoms_like_it_with_itself": 2, "bond_lengths_ang": {"H": [1.09, 1.09], "N": [1.5], "C": [1.54]}, "height_over_the_clean_face's_outermost_heavy_atom_ang": -0.1, "binding_energy_eV": {"r²SCAN": 291.07, "HSE06": 291.12, "PBEsol": 291.05}, "shifts": [{"from": "free SiMe3(NC4H8)'s C bonded to 2 H, N and C", "eV": {"r²SCAN": 0.06, "HSE06": 0.07, "PBEsol": 0.0}, "initial-state_part_in_r²SCAN_eV": 0.86, "final-state_part_in_r²SCAN_eV": -0.8}], "in_r²SCAN": {"bader_charge_without_and_with_the_hole_e": [0.29, -0.75], "species'_gain_of_bader_electrons_with_the_hole": 0.06, "correction_for_the_hole's_images_already_included_eV": 2.41}}, {"line": "C 1s", "atom": "C4", "which_is": "C in SiMe3(NC4H8) (which has no bond to the surface), bonded to 3 H and Si", "atoms_like_it_with_itself": 3, "bond_lengths_ang": {"H": [1.09, 1.09, 1.09], "Si": [1.87]}, "height_over_the_clean_face's_outermost_heavy_atom_ang": 3.4, "binding_energy_eV": {"r²SCAN": 290.05, "HSE06": 290.07, "PBEsol": 290.06}, "shifts": [{"from": "free SiMe3(NC4H8)'s C bonded to 3 H and Si", "eV": {"r²SCAN": 0.48, "HSE06": 0.48, "PBEsol": 0.43}, "initial-state_part_in_r²SCAN_eV": 0.99, "final-state_part_in_r²SCAN_eV": -0.51}], "in_r²SCAN": {"bader_charge_without_and_with_the_hole_e": [-0.75, -1.4], "species'_gain_of_bader_electrons_with_the_hole": 0.05, "range_of_the_like_atoms'_initial-state_shifts_from_this_one_eV": [-0.1, 0.22], "correction_for_the_hole's_images_already_included_eV": 2.68}}, {"line": "C 1s", "atom": "C5", "which_is": "C in SiMe3(NC4H8) (which has no bond to the surface), bonded to 2 H and 2 C", "atoms_like_it_with_itself": 2, "bond_lengths_ang": {"H": [1.09, 1.09], "C": [1.53, 1.54]}, "height_over_the_clean_face's_outermost_heavy_atom_ang": -0.7, "binding_energy_eV": {"r²SCAN": 290.14, "HSE06": 290.17, "PBEsol": 290.16}, "shifts": [{"from": "free SiMe3(NC4H8)'s C bonded to 2 H and 2 C", "eV": {"r²SCAN": -0.26, "HSE06": -0.25, "PBEsol": -0.31}, "initial-state_part_in_r²SCAN_eV": 0.5, "final-state_part_in_r²SCAN_eV": -0.76}], "in_r²SCAN": {"bader_charge_without_and_with_the_hole_e": [0.01, -1.07], "species'_gain_of_bader_electrons_with_the_hole": 0.05, "correction_for_the_hole's_images_already_included_eV": 2.37}}], "agreement_of_the_functionals": {"shifts_whose_sign_they_agree_on": 5, "shifts_whose_sign_they_disagree_on": 0, "other_shifts_within_0.1_eV_of_zero_in_one_or_more": 1, "their_mean_span": "0.09 eV, or 11% of the shifts' mean size"}, "clean_face's_top_atoms'_binding_energies_in_r²SCAN_eV": ["Si bonded to 4 O, 1.7 Å deep: 108.88"], "structure": {"about": "In Å, with z along the outward normal. The atoms with lines are numbered, and the rest of the species and the slab's nearest atoms follow.", "cell_ang": [[12.048, 0.0, 0.0], [-0.184, 12.041, 0.0], [0.0, 0.0, 25.0]], "atoms": ["Si1 0.00 0.00 0.00", "N2 0.54 0.21 -1.68", "C3 0.85 -1.05 -2.44", "C4 1.36 -0.68 1.08", "C5 2.28 -0.90 -2.97", "C -1.44 -1.20 -0.04", "H -1.10 -2.23 -0.19", "H -1.98 -1.17 0.91", "H -2.15 -0.92 -0.82", "H 1.75 -1.63 0.70", "H 2.20 0.02 1.15", "H 0.99 -0.85 2.09", "C -0.57 1.66 0.61", "H -0.97 1.57 1.62", "H 0.24 2.40 0.65", "H -1.36 2.06 -0.03", "C 2.90 0.19 -2.10", "C 1.71 1.11 -1.86", "H 2.26 -0.57 -4.01", "H 2.83 -1.84 -2.94", "H 3.25 -0.23 -1.15", "H 3.74 0.69 -2.57", "H 1.83 1.77 -1.00", "H 1.55 1.75 -2.74", "H 0.12 -1.18 -3.25", "H 0.76 -1.92 -1.79", "H -0.69 0.83 -2.30", "H -1.81 -2.63 -2.01", "O 0.93 0.56 -5.83", "O 1.21 3.17 -4.79", "O -1.59 1.25 -2.70", "O -1.61 -3.30 -2.67", "H -3.39 0.86 -2.65", "O 1.19 -2.10 -6.25", "O -0.59 3.72 -3.06", "O -2.08 -2.21 -5.06", "O -6.59 -3.29 -3.52", "Si 0.41 4.43 -4.12", "Si 0.41 2.12 -5.76", "H -5.21 -0.32 -2.41", "Si 0.54 -0.70 -6.81", "Si -1.58 2.55 -3.64", "O -5.55 -1.24 -2.30", "O 2.19 -4.43 -5.20", "Si -2.53 -3.35 -4.00", "O -4.32 1.01 -2.90"]}, "run_times": ["the ground state of a slab in VASP, in PBEsol and then r²SCAN and then HSE06, with its answer to a field (127 atoms): 1,075 s on 16 vCPUs (AMD EPYC).", "a core hole of a slab in VASP, in PBEsol and then r²SCAN and then HSE06, 5 runs (127 atoms): 489 to 879 s each on 16 vCPUs (AMD EPYC, Intel Xeon)."]}